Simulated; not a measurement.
{"formula": "K2NaNbO4", "space_group": "I-4", "property": "band gap", "method": {"name": "HSE06, without phonons or spin–orbit coupling, but for the values that name the coupling", "program": "dft"}, "notes": ["Coordinates of k are in the reciprocal axes of the conventional cell."], "structure": {"cell": {"a": 6.164, "c": 7.542}, "sites": [["K", "2a", 0, 0, 0], ["K", "2c", 0, 0.5, 0.25], ["Na", "2b", 0, 0, 0.5], ["Nb", "2d", 0, 0.5, 0.75], ["O", "8g", 0.1547, 0.3032, 0.6132]], "relaxed_in": "r²SCAN", "starting_structure": "a calculated one from the Alexandria database"}, "values": {"band_gap_eV": 5.68, "gap_type": "indirect", "valence_top_at": "zone-boundary point k = (0, 0, 1)", "conduction_bottom_at": "Γ", "least_direct_gap_eV": 5.8, "least_direct_gap_at": "Γ", "band_gap_with_spin_orbit_eV": 5.67}, "ground_state": {"method": "r²SCAN", "program": "dft", "energy_above_hull_meV_per_atom": 33, "band_gap_eV": 4.73, "magnetic_order": "none"}, "notes_on_the_results": {"notes": ["The gap with spin–orbit coupling is HSE06's, less the 0.01 eV that the coupling takes from the gap in r²SCAN on this structure."], "on_the_method": {"known_error": "In our tests on 35 oxides of early transition metals to which it gave over 4 eV, HSE06's gap was always wider than the measured one, mostly an edge of absorption, by 1.0 eV on average."}}, "run_times": {"this_property": ["HSE06 single point with band energies (8 atoms, 45 k-points, bands at 5 k-points): 13 s on 16 vCPUs (Intel Xeon).", "r²SCAN+SOC single point with band energies (8 atoms, 4×4×4 k-mesh, with a search for the band edges over many further k-points): 8 s on 16 vCPUs (AMD EPYC).", "Together these used 5.6 vCPU-minutes.", "Of these, the runs added for a study of the band edges with spin–orbit coupling (methods run: r²SCAN+SOC) used 2.1 vCPU-minutes.", "A calculation may also rest on runs that weren't added for it."]}}